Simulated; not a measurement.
{"formula": "InNbO4", "space_group": "Cmmm", "property": "electric field gradients and quadrupole couplings", "method": {"name": "r²SCAN", "program": "dft", "known_error": "In our tests on 74 crystals, 83 quadrupole couplings of various elements lay typically 10% from the measured ones, and within 25% four times in five, though small ones can be far off."}, "notes": ["The gradients are for atoms at rest. Vzz is the tensor's principal value of largest size. A coupling is the size of eQVzz/h, for the isotope's tabulated quadrupole moment Q (Stone, IAEA, INDC(NDS)-0833, 2021). A site's number counts its element's sites in the structure's order.", "Spin–orbit coupling is left out, which can move the gradients at and beside In. In our tests it moved some heavy elements' by next to nothing, and Bi's in Bi₂Se₃ by over half.", "The remaining notes are on the crystal's structure and ground state.", "The gap in r²SCAN is typically 20 to 30% too narrow, by our tests."], "caution": "Some of these results are doubtful; see the notes after them.", "values": {"sites": {"In": {"Vzz_1e21_V_per_m2": 9.3, "asymmetry": 0.37, "Vzz_axis": "along b (towards a neighbouring O)", "isotope": "115In", "quadrupole_coupling_size_MHz": 174, "highest_NQR_line_MHz": 28.6}, "Nb": {"Vzz_1e21_V_per_m2": -11.5, "asymmetry": 1.0, "isotope": "93Nb", "quadrupole_coupling_size_MHz": 88.6, "highest_NQR_line_MHz": 13.5}, "O1": {"Vzz_1e21_V_per_m2": -4.17, "asymmetry": 0.16, "isotope": "17O", "quadrupole_coupling_size_MHz": 2.58, "highest_NQR_line_MHz": 0.769}, "O2": {"Vzz_1e21_V_per_m2": -4.57, "asymmetry": 0.66, "isotope": "17O", "quadrupole_coupling_size_MHz": 2.83, "highest_NQR_line_MHz": 0.792}}}, "structure": {"cell": {"a": 6.753, "b": 6.974, "c": 3.148}, "sites": [["In", "2a", 0, 0, 0], ["Nb", "2c", 0.5, 0, 0.5], ["O", "4h", 0.2106, 0, 0.5], ["O", "4i", 0, 0.3182, 0]], "relaxed_in": "r²SCAN", "starting_structure": "a calculated one from the Alexandria database"}, "ground_state": {"method": "r²SCAN", "program": "dft", "energy_above_hull_meV_per_atom": 55, "magnetic_order": "none"}, "notes_on_the_results": {"notes": ["By Löwdin's projections, In's p orbital along the axis of Vzz holds 0.39 electrons, and the two across it 0.38 each on average. These counts move charge from anions to cations, so they compare only between sites with like neighbours, and to about 0.03 electron. In our tests an imbalance of under 0.2 electron followed the gradient poorly.", "Where the asymmetry is near 1, Vzz's sign and axis say little.", "The remaining notes are on the crystal's structure and ground state.", "The crystal lies 55 meV per atom above another structure of this formula, a measured one (COD 1524100) in space group P2/c."]}, "run_times": {"this_property": ["r²SCAN single point with electric field gradients (6 atoms, 512 k-points): 7 s on 4 vCPUs (AMD EPYC).", "r²SCAN single point (6 atoms, 512 k-points): 8 s on 4 vCPUs (AMD EPYC).", "Together these used 60 vCPU-seconds."]}}